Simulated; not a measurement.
{"formula": "Ca2Cd3O5", "space_group": "C2/m", "property": "effective masses", "method": {"name": "r²SCAN without spin–orbit coupling or phonons, as the bare bands' conductivity masses, averaged over each edge's carriers at 300 K", "program": "The DFT code and BoltzTraP2 26.3.1", "known_error": "In our tests against HSE06 with spin–orbit coupling, r²SCAN's mean masses were 8% off for the electrons of 12 semiconductors and 13% off for the holes of nine, which were mostly too light."}, "notes": ["A carrier's mass is the harmonic mean over directions.", "The distance to the next band is the least at one k-point, among the states within 0.1 eV of the edge.", "Coordinates of k are in the reciprocal axes of the conventional cell.", "The remaining notes are on the crystal's structure and ground state.", "The gap of an oxide of Zn, Cd, In or tetravalent Sn in r²SCAN is often half the real one."], "values": {"electron_mass_mₑ": 0.27, "electron_masses_by_direction_mₑ": {"at 18° from [10−1]": 0.25, "at 18° from [101]": 0.28, "along b": 0.3}, "electron_density_of_states_mass_mₑ": 0.27, "effective_density_of_conduction_states_at_300_K_per_cm3": 3.5e+18, "conduction_bottom_at": "Γ", "distance_to_the_next_conduction_band_eV": 2.21, "hole_mass_mₑ": 1.8, "hole_masses_by_direction_mₑ": {"along b": 0.7, "at 22° from [101]": 5.2, "at 22° from [10−1]": 29}, "hole_density_of_states_mass_mₑ": 6.5, "effective_density_of_valence_states_at_300_K_per_cm3": 4.1e+20, "valence_top_at": "near k = (0, 0.56, 0.5)", "distance_to_the_next_valence_band_eV": 0.0}, "structure": {"cell": {"a": 10.53, "b": 4.754, "c": 10.612, "beta": 90.05}, "sites": [["Ca", "4i", 0.0507, 0, 0.3499], ["Ca", "4i", 0.1503, 0, 0.0497], ["Cd", "4i", 0.2476, 0, 0.7487], ["Cd", "4i", 0.3492, 0, 0.4496], ["Cd", "4i", 0.4513, 0, 0.1507], ["O", "4i", 0.0491, 0, 0.8502], ["O", "4i", 0.1503, 0, 0.5501], ["O", "4i", 0.2522, 0, 0.2497], ["O", "4i", 0.3499, 0, 0.949], ["O", "4i", 0.4489, 0, 0.6492]], "relaxed_in": "r²SCAN", "starting_structure": "a calculated one from the Open Quantum Materials Database"}, "ground_state": {"method": "r²SCAN", "program": "dft", "energy_above_hull_meV_per_atom": 0, "magnetic_order": "none"}, "run_times": {"this_property": ["r²SCAN single point with band energies, 6 runs (20 atoms, 50 k-points): from 15 s (bands at 60 k-points) to 65 s (bands at 289 k-points) on 16 vCPUs, summing to 3.9 min.", "r²SCAN single point with band energies (20 atoms, 50 k-points, bands at 1 k-point): 25 s on 4 vCPUs (AMD EPYC).", "BoltzTraP2, band interpolation and Boltzmann transport (20 atoms, 8 bands, 770 irreducible k-points): 25 s on 4 vCPUs (AMD EPYC).", "Together these used 65 vCPU-minutes."]}}